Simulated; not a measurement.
{"formula": "VNi4Ga3", "space_group": "P4/mmm", "property": "magnetic ordering temperature, exchange couplings and magnons", "method": {"name": "r²SCAN linear response, with a classical Monte Carlo", "program": "The DFT code and UppASD 6.0.2"}, "notes": ["The spins are turned slightly, with all the electrons free to relax, and the energy is mapped on E = −Σ J e·e over pairs of unit vectors, so a positive J favours parallel spins.", "The Curie–Weiss temperature is much rougher than an ordering temperature, and can have the wrong sign where couplings compete.", "A coupling's neighbours are the number of such pairs that an atom of its first site has, on average.", "An element's sites are numbered as they come in the structure.", "The remaining notes are on the crystal's structure and ground state.", "r²SCAN can give a metal moments that are too large, or that the real one lacks, and can choose the wrong order."], "caution": "Some of these results are doubtful; see the notes after them.", "structure": {"cell": {"a": 2.815, "c": 12.096}, "sites": [["V", "1a", 0, 0, 0], ["Ni", "2h", 0.5, 0.5, 0.1306], ["Ni", "2h", 0.5, 0.5, 0.3778], ["Ga", "1b", 0, 0, 0.5], ["Ga", "2g", 0, 0, 0.2521]], "relaxed_in": "r²SCAN", "starting_structure": "a calculated one from the Alexandria database"}, "values": {"neel_temperature_K": 140, "mean_field_temperature_K": 213, "curie_weiss_temperature_K": 202, "model_keeps_the_order": true, "magnon_bandwidth_meV": 115, "fastest_magnon_speed_km_per_s": null, "mean_spins_with_what_they_induce_μB": {"V": 2.18}, "chief_couplings": [{"pair": "V–V", "distance_Å": 2.81, "neighbours": 4, "spins": "parallel", "J_meV": 12.6}, {"pair": "V–V", "distance_Å": 3.98, "neighbours": 4, "spins": "parallel", "J_meV": -1.6}, {"pair": "V–V", "distance_Å": 5.63, "neighbours": 4, "spins": "parallel", "J_meV": -2.6}, {"pair": "V–V", "distance_Å": 6.29, "neighbours": 8, "spins": "parallel", "J_meV": 1.7}, {"pair": "V–V", "distance_Å": 7.96, "neighbours": 4, "spins": "parallel", "J_meV": 2.2}, {"pair": "V–V", "distance_Å": 8.9, "neighbours": 8, "spins": "parallel", "J_meV": 0.37}, {"pair": "V–V", "distance_Å": 12.1, "neighbours": 2, "spins": "opposed", "J_meV": 1.5}, {"pair": "V–V", "distance_Å": 12.73, "neighbours": 8, "spins": "opposed", "J_meV": -0.6}]}, "ground_state": {"method": "r²SCAN", "program": "dft", "energy_above_hull_meV_per_atom": 56, "magnetic_order": "antiferromagnetic", "kind_of_order_is_decided_in_this_method": false}, "notes_on_the_results": {"notes": ["In this calculation it is a metal. The moment on Ni1 (0.41 μB) counts as induced, and not as a spin. Induced moments are by Hirshfeld's partitioning.", "All of one atom's couplings add up to: V +55.1 meV. In such a sum each counts as positive where it favours this order. The model fades them out between 12 and 24 Å, and each sum is of the faded ones, though the chief couplings are given whole. In the model, parallel spins lie 1.4 meV per spin above this order, with the structure held.", "In the model this order is stable against every small turn, so no spiral, canting or other order lies lower.", "Couplings that oppose this order cancel 39% of those that favour it. The Monte Carlo's figure is sensitive to errors in that share.", "The magnons are from linear spin-wave theory without anisotropy. The long waves' speed in the slowest direction couldn't be settled. The higher magnons would be broadened by the electrons' spin flips.", "The response is on a k-mesh of 450 points, with a smearing of 0.1 eV.", "A metal's distant couplings converge slowly. In our test on 142 metals of up to 16 atoms, by the force theorem, a k-mesh 1.5 times as fine, with the couplings faded out by 36 Å, changed the mean-field temperature by a median 1%. It changed those stiffnesses and magnon speeds that we would give as values by a median 3%, and one in ten by over 14%, and it reversed the order's stability against small turns in 9 of the metals.", "With all its spins parallel, the crystal lies 3.8 meV per spin above this order in r²SCAN, which is far more than in the model. The long magnons' speed rests on that energy, so the model's, 3.3 km/s, isn't given as a value.", "The remaining notes are on the crystal's structure and ground state.", "The magnetic order is undecided, since the lowest states are too close to rank with confidence."]}, "run_times": {"this_property": ["r²SCAN single point (16 atoms, 98 k-points, spin-polarised, light settings): 14 s on 4 vCPUs (Intel Xeon).", "r²SCAN single point with exchange couplings (16 atoms, 450 k-points, spin-polarised): 17 min on 16 vCPUs (Intel Xeon).", "UppASD, classical Heisenberg Monte Carlo temperature scan with the model's ground state and spin waves (2 spins and 578 couplings per cell, supercells of some thousands of spins): 6.2 min on 2 vCPUs (AMD EPYC).", "Together these used 4.7 vCPU-hours."]}}